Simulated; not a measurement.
{"material": "amorphous SiO₂/largely crystalline HfO₂ with an oxide layer of 75% Ti and 25% Bi", "family": "dipole layers between amorphous silica and largely crystalline hafnia", "design": {"dopant": "Ti", "codopant": "Bi", "share": 25}, "added_cations_1e14_per_cm2": {"Bi": 1.81, "Ti": 5.44}, "method": "Learned potentials made this structure. NEP89 quenched the two films, and PET-MAD relaxed them, and then, with every mass set to 25 u, melted the middle of the stack at 5000 K, held it at 3200 K for 4.5 ps, cooled it to 1400 K in 9 ps and then to 100 K, and relaxed it. r²SCAN at 500 eV (PAW, Γ point, dipole correction) then relaxed it for up to 12 steps, towards 0.12 eV/Å. Atoms tagged 0 stayed where the potentials put them, and those tagged 2 moved as one body. The undoped stacks' and crystalline oxides' values were calculated beforehand in the DFT code, with the same PAW files. A threshold shift is the vacuum step of a blank, which is the same stack with a layer of HfO₂, less this stack's.", "check_against_measurements": "This method missed its check: for six elements, differences between mean shifts were 0.32 V off, where 0.25 was allowed and predicting no change gives 0.44. That supports a large change's direction, and not its size. The other quantities are unchecked. No measured shift was compared for Bi. Measured with Ti alone, in other stacks: about +0.25 V for 1 nm of its oxide (Maeng et al., Applied Physics Letters 96, 082905, 2010).", "limits": "There is no silicon channel, gate metal or fixed charge, and the layer was put at the interface by hand. The potentials have no explicit long-range electrostatics. PET-MAD's energies favour large dipoles more than r²SCAN's do, so it probably exaggerates differences between layers. The slab's free faces can set its gap. The melt's height is fixed by an assumed volume for each oxide, which the added thickness mostly repeats.", "note": "This is one small glass. Its step scatters from glass to glass by 0.6 to 1.2 V, depending on the layer, so only the mean of many is a prediction. A state's shares are as the DFT code divides it among the atoms, and another division would give other shares.", "zero_of_the_shifts": "The blank only adds HfO₂ to HfO₂, which should shift nothing, yet its vacuum step lies 0.26 ± 0.05 V from that of the stack with no layer, for an unknown cause. So the zero of these shifts is unsure by about that much, and those from the blank were mostly more negative than the measured ones.", "threshold_shift_of_all_cells_V": {"mean": -0.28, "standard_error": 0.057, "cells": 126, "mean_from_the_stack_with_no_layer": -0.018}, "r2SCAN": {"vacuum_step_hafnia_less_silica_eV": -0.962, "slab_gap_eV": 3.136, "highest_filled_state_shares": {"O": 0.94, "Si": 0.0, "Hf": 0.06, "Ti": 0.0, "Bi": 0.0}, "lowest_empty_state_shares": {"O": 0.18, "Si": 0.0, "Hf": 0.03, "Ti": 0.77, "Bi": 0.02}, "threshold_shift_V": -1.037, "largest_force_left_eV_per_angstrom": 0.115, "dopants": {"Bi": {"effective_coordination_number": 3.78, "oxygen_bond_angstrom": 2.239, "share_of_its_oxygens_on_Si": 0.12, "share_of_its_oxygens_on_Hf": 0.62}, "Ti": {"effective_coordination_number": 4.12, "oxygen_bond_angstrom": 1.847, "share_of_its_oxygens_on_Si": 0.14, "share_of_its_oxygens_on_Hf": 0.57}}, "Si_O_Si_bridges": 46, "oxygens_on_one_Si": 4, "O_O_bonds": 0}, "HSE06_on_that_structure": {"vacuum_step_hafnia_less_silica_eV": -1.044, "slab_gap_eV": 4.399}, "structure_from_the_learned_potentials": {"cell_angstrom": [10.5, 10.5, 29.0], "elements": "O O O O Si O O Si O O O Si O O Si O O Si O O O O O O O O O O Si O Si O Si O O Si O Si O O O O Si O Si O O Si O O Si Si Si O O Si O O O O O Si Si O Si Si O Si Si Si O O O O O O O O O O O Hf Hf O Hf Hf O O O O O O O O O O O O O Hf O Hf O Hf O O O Hf O O O O Hf O O O O O Hf O Hf O Hf Hf Hf Hf Hf Hf Hf Hf O O O Hf Hf O O Hf O O O Hf O Hf O O O Ti O O Ti Ti O O Ti O Ti O O O Bi Ti O O Bi O O", "tags": "10111101010011110011001101001001100010001001010101010111000000010100100111211111222121211122212122222212121112221111221211211111212212222222111211111111111111111111111", "positions_angstrom": [[1.06, 2.026, 9.684], [8.316, 8.392, 5.364], [5.082, 3.989, 11.65], [2.069, 0.844, 11.799], [1.541, 2.275, 11.207], [8.789, 4.748, 12.086], [6.318, 6.711, 5.186], [4.184, 3.598, 10.337], [1.421, 1.264, 5.44], [6.609, 0.682, 10.08], [6.534, 1.057, 5.865], [5.37, 5.598, 5.878], [4.075, 10.447, 10.308], [4.218, 4.862, 9.352], [8.794, 8.823, 11.419], [0.267, 2.912, 11.984], [9.181, 1.003, 5.506], [1.27, 0.757, 8.737], [8.112, 10.132, 12.058], [8.231, 2.191, 11.63], [0.269, 9.429, 5.641], [5.67, 9.144, 5.673], [8.151, 7.443, 12.052], [3.299, 7.213, 9.389], [2.613, 5.385, 7.481], [6.719, 5.748, 10.785], [7.86, 4.992, 8.042], [8.038, 2.604, 7.223], [5.617, 5.514, 11.959], [3.978, 0.631, 5.641], [2.709, 4.539, 6.097], [9.194, 6.21, 9.949], [3.081, 7.148, 11.036], [3.137, 3.019, 6.394], [5.168, 0.045, 7.938], [8.206, 8.943, 8.265], [1.509, 9.961, 9.665], [0.126, 0.5, 6.023], [1.202, 4.577, 5.504], [2.591, 0.856, 7.81], [2.764, 3.32, 11.094], [9.595, 8.329, 7.686], [6.825, 8.054, 5.947], [4.42, 6.59, 11.757], [2.78, 1.459, 6.309], [4.693, 2.325, 9.476], [8.992, 4.563, 5.702], [8.228, 6.056, 11.233], [10.44, 6.802, 5.712], [6.044, 1.124, 12.579], [10.389, 5.257, 6.185], [2.608, 10.101, 10.873], [3.793, 6.082, 8.321], [10.349, 8.703, 11.802], [9.386, 3.636, 9.805], [7.258, 0.907, 11.551], [3.939, 5.173, 5.209], [8.042, 10.459, 7.699], [7.034, 8.044, 7.576], [0.086, 0.824, 7.636], [4.993, 6.322, 7.278], [9.786, 8.22, 6.071], [7.77, 4.099, 6.692], [8.339, 8.89, 9.857], [9.235, 4.966, 8.912], [5.13, 0.756, 9.404], [6.305, 4.276, 6.034], [5.329, 0.082, 6.315], [9.312, 3.342, 11.395], [7.97, 1.132, 6.588], [10.423, 5.112, 7.82], [2.772, 8.669, 11.578], [10.168, 6.527, 13.731], [9.469, 3.519, 20.194], [5.677, 7.091, 23.76], [8.783, 6.8, 19.823], [4.241, 3.498, 20.254], [6.732, 3.535, 18.787], [4.482, 0.191, 20.053], [0.335, 6.342, 17.031], [8.44, 1.839, 21.998], [1.72, 8.836, 23.386], [4.306, 0.088, 22.287], [10.248, 8.952, 18.206], [9.554, 3.589, 22.287], [6.341, 2.873, 16.806], [5.718, 5.334, 21.804], [2.885, 8.969, 18.789], [1.194, 7.156, 19.96], [5.501, 7.226, 18.013], [8.119, 7.085, 23.812], [2.867, 0.087, 23.811], [3.191, 5.338, 21.999], [8.627, 5.216, 17.82], [0.426, 7.089, 23.758], [2.462, 2.4, 14.633], [5.677, 3.587, 23.762], [0.469, 8.835, 21.801], [2.868, 3.587, 23.814], [1.719, 5.337, 23.386], [8.118, 0.086, 23.81], [6.972, 8.836, 23.387], [1.837, 0.583, 19.623], [1.72, 1.835, 23.386], [2.893, 5.773, 18.124], [0.468, 5.338, 21.8], [9.868, 0.092, 20.187], [9.108, 7.233, 17.856], [4.016, 6.97, 20.247], [3.19, 1.838, 21.998], [8.442, 8.836, 21.997], [8.439, 5.338, 21.996], [4.276, 6.139, 16.815], [7.715, 8.922, 17.953], [7.171, 0.783, 19.657], [7.75, 1.368, 16.969], [8.118, 3.588, 23.814], [5.718, 1.829, 21.804], [0.988, 9.147, 19.72], [0.467, 1.828, 21.802], [2.325, 5.639, 20.041], [5.015, 9.747, 17.637], [6.97, 1.835, 23.388], [4.75, 8.644, 19.42], [3.319, 0.487, 18.158], [8.136, 4.849, 19.607], [0.653, 2.242, 19.519], [6.303, 8.63, 16.56], [4.305, 3.588, 22.29], [5.599, 2.069, 19.755], [2.868, 7.087, 23.812], [5.718, 8.835, 21.804], [3.932, 10.157, 13.965], [9.556, 0.088, 22.285], [6.97, 5.337, 23.388], [3.19, 8.837, 21.997], [0.427, 3.589, 23.756], [4.306, 7.089, 22.287], [5.678, 0.088, 23.76], [0.426, 0.087, 23.758], [0.375, 3.5, 16.32], [8.593, 0.152, 18.583], [2.704, 5.136, 15.724], [9.556, 7.088, 22.285], [2.091, 2.092, 17.648], [1.801, 6.383, 11.667], [7.988, 3.522, 15.619], [9.297, 2.377, 16.33], [6.51, 9.903, 15.031], [1.257, 4.161, 19.056], [0.797, 7.48, 12.862], [1.34, 4.932, 17.111], [1.756, 8.311, 14.241], [4.337, 7.827, 15.677], [3.047, 9.109, 15.111], [7.778, 7.187, 16.089], [5.48, 0.569, 14.193], [6.215, 5.566, 13.449], [9.902, 1.747, 18.089], [5.322, 4.585, 16.2], [8.199, 5.636, 14.619], [1.492, 1.729, 15.936], [2.43, 10.455, 16.29], [10.266, 1.226, 15.375], [3.942, 3.863, 14.395], [4.852, 1.882, 17.862], [5.275, 2.152, 15.131]]}, "structure_after_r2SCAN": {"cell_angstrom": [10.5, 10.5, 29.0], "elements": "O O O O Si O O Si O O O Si O O Si O O Si O O O O O O O O O O Si O Si O Si O O Si O Si O O O O Si O Si O O Si O O Si Si Si O O Si O O O O O Si Si O Si Si O Si Si Si O O O O O O O O O O O Hf Hf O Hf Hf O O O O O O O O O O O O O Hf O Hf O Hf O O O Hf O O O O Hf O O O O O Hf O Hf O Hf Hf Hf Hf Hf Hf Hf Hf O O O Hf Hf O O Hf O O O Hf O Hf O O O Ti O O Ti Ti O O Ti O Ti O O O Bi Ti O O Bi O O", "tags": "10111101010011110011001101001001100010001001010101010111000000010100100111211111222121211122212122222212121112221111221211211111212212222222111211111111111111111111111", "positions_angstrom": [[1.079, 2.046, 9.661], [8.316, 8.392, 5.364], [5.092, 4.011, 11.639], [2.047, 0.861, 11.783], [1.533, 2.297, 11.194], [8.758, 4.753, 12.09], [6.318, 6.711, 5.186], [4.183, 3.61, 10.34], [1.421, 1.264, 5.44], [6.588, 0.704, 10.081], [6.534, 1.057, 5.865], [5.37, 5.598, 5.878], [4.06, 10.447, 10.297], [4.216, 4.866, 9.347], [8.731, 8.857, 11.419], [0.248, 2.926, 11.956], [9.181, 1.003, 5.506], [1.27, 0.757, 8.737], [8.004, 10.134, 12.078], [8.218, 2.189, 11.628], [0.269, 9.429, 5.641], [5.67, 9.144, 5.673], [8.119, 7.462, 12.037], [3.284, 7.223, 9.372], [2.613, 5.385, 7.481], [6.713, 5.772, 10.775], [7.86, 4.992, 8.042], [8.038, 2.604, 7.223], [5.605, 5.542, 11.942], [3.978, 0.631, 5.641], [2.709, 4.539, 6.097], [9.194, 6.208, 9.95], [3.052, 7.166, 11.018], [3.137, 3.019, 6.394], [5.168, 0.045, 7.938], [8.206, 8.943, 8.265], [1.5, 9.963, 9.662], [0.126, 0.5, 6.023], [1.202, 4.577, 5.504], [2.591, 0.856, 7.81], [2.762, 3.338, 11.106], [9.595, 8.329, 7.686], [6.825, 8.054, 5.947], [4.391, 6.599, 11.732], [2.78, 1.459, 6.309], [4.668, 2.333, 9.47], [8.992, 4.563, 5.702], [8.224, 6.065, 11.234], [10.44, 6.802, 5.712], [5.963, 1.23, 12.551], [10.389, 5.257, 6.185], [2.595, 10.115, 10.872], [3.793, 6.082, 8.321], [10.294, 8.787, 11.761], [9.365, 3.637, 9.803], [7.2, 0.94, 11.567], [3.939, 5.173, 5.209], [8.042, 10.459, 7.699], [7.034, 8.044, 7.576], [0.086, 0.824, 7.636], [4.993, 6.322, 7.278], [9.786, 8.22, 6.071], [7.77, 4.099, 6.692], [8.297, 8.904, 9.853], [9.235, 4.966, 8.912], [5.115, 0.766, 9.404], [6.305, 4.276, 6.034], [5.329, 0.082, 6.315], [9.282, 3.355, 11.395], [7.97, 1.132, 6.588], [10.423, 5.112, 7.82], [2.767, 8.687, 11.581], [10.144, 6.596, 13.656], [9.011, 3.815, 20.13], [5.189, 7.39, 23.705], [8.344, 7.098, 19.779], [3.76, 3.792, 20.189], [6.29, 3.818, 18.735], [4.039, 0.486, 19.984], [-0.068, 6.566, 16.965], [7.951, 2.139, 21.943], [1.231, 9.136, 23.331], [3.818, 0.387, 22.232], [9.851, 9.238, 18.154], [9.065, 3.889, 22.232], [5.967, 3.115, 16.765], [5.23, 5.634, 21.749], [2.459, 9.254, 18.737], [0.763, 7.43, 19.871], [5.106, 7.454, 18.004], [7.631, 7.385, 23.757], [2.379, 0.387, 23.756], [2.702, 5.637, 21.944], [8.195, 5.506, 17.772], [-0.062, 7.389, 23.703], [2.144, 2.647, 14.532], [5.189, 3.886, 23.707], [-0.019, 9.135, 21.746], [2.379, 3.886, 23.759], [1.231, 5.636, 23.331], [7.63, 0.386, 23.756], [6.483, 9.136, 23.333], [1.398, 0.883, 19.52], [1.232, 2.134, 23.332], [2.48, 6.04, 18.058], [-0.02, 5.637, 21.745], [9.434, 0.408, 20.127], [8.732, 7.514, 17.826], [3.559, 7.262, 20.194], [2.702, 2.138, 21.943], [7.953, 9.136, 21.942], [7.951, 5.638, 21.941], [3.914, 6.363, 16.794], [7.304, 9.172, 17.949], [6.737, 1.095, 19.588], [7.374, 1.616, 16.892], [7.63, 3.888, 23.759], [5.229, 2.129, 21.749], [0.572, 9.432, 19.674], [-0.021, 2.128, 21.747], [1.896, 5.912, 19.968], [4.598, 9.971, 17.558], [6.482, 2.135, 23.333], [4.321, 8.914, 19.366], [2.912, 0.758, 18.078], [7.681, 5.15, 19.548], [0.186, 2.515, 19.504], [5.937, 8.844, 16.528], [3.816, 3.888, 22.236], [5.142, 2.363, 19.704], [2.379, 7.386, 23.757], [5.23, 9.134, 21.749], [3.707, 10.374, 13.898], [9.068, 0.388, 22.23], [6.482, 5.636, 23.334], [2.702, 9.137, 21.942], [-0.061, 3.889, 23.701], [3.817, 7.389, 22.232], [5.189, 0.388, 23.705], [-0.062, 0.387, 23.703], [-0.008, 3.746, 16.22], [8.154, 0.437, 18.53], [2.364, 5.349, 15.675], [9.068, 7.387, 22.23], [1.735, 2.372, 17.506], [1.768, 6.417, 11.643], [7.63, 3.777, 15.588], [8.946, 2.593, 16.262], [6.235, 10.155, 15.051], [0.835, 4.407, 18.972], [0.746, 7.557, 12.81], [0.958, 5.162, 17.044], [1.574, 8.512, 14.212], [4.054, 8.02, 15.62], [2.811, 9.367, 15.074], [7.43, 7.437, 16.048], [5.247, 0.797, 14.151], [6.177, 5.647, 13.44], [9.513, 2.003, 18.022], [4.971, 4.824, 16.152], [8.023, 5.817, 14.676], [1.147, 1.97, 15.826], [2.096, 10.716, 16.185], [9.915, 1.444, 15.299], [3.613, 4.114, 14.344], [4.465, 2.127, 17.791], [4.96, 2.399, 15.045]]}, "run_times": ["melt and quench of 2 cells with the learned potential PET-MAD, 64 runs (167 atoms): 2,158 to 6,281 s each on 4 vCPUs (AMD EPYC, Intel Xeon).", "r²SCAN relaxation, 128 runs (167 atoms): 103 to 1,185 s each on 16 vCPUs (AMD EPYC, Intel Xeon).", "HSE06 single point, 4 runs (167 atoms): 488 to 725 s each on 16 vCPUs (AMD EPYC, Intel Xeon)."]}